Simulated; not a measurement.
{"film": "Mo3Si", "face": "Mo₃Si(110)", "precursor": "MoO2Cl2", "co_reactants": ["SiH2I2"], "about": "A calculated cycle of thermal atomic layer deposition (ALD), in growth on one face of the film itself, so it says nothing of nucleation on another material. Its values are calculated, and use a measurement only where they say so. The precursor and the process may never have been tried, and volatility wasn't calculated. * marks an adsorbed species, (g) a gas and (s) a solid. Formulas show which atoms are joined, and no multiple bonds.", "caveat": "In rev-vdW-DF2's tests of this slab with Cl, CO and an adatom, a finer k-mesh than the energies' moved an energy of adsorption by up to 0.008 eV (0.5%), a wider cell (where the site was the same) by 0.005 eV (0.3%), and more held layers by 0.05 eV (3.1%), where the percentages are of those energies' mean size.", "series": ["Thermal ALD on Mo₃Si(110) with SiH2I2, in which the metal's precursor changes", "Thermal ALD on Mo₃Si(110) from MoO2Cl2, in which the co-reactant changes", "Thermal ALD from MoO2Cl2 and SiH2I2, in which the film or its face changes"], "conditions": "MoO2Cl2 at 10 Pa for 2 s, then SiH2I2 at 100 Pa for 10 s, each followed by 5 s in vacuum.", "method": {"slab": "The slab was cut from the crystal at rev-vdW-DF2's lattice (a = 4.891 Å), and is 6.7 Å thick, with its lowest 44% of atoms held and Si outermost. In rev-vdW-DF2 it had the lowest surface energy of 15 endings of 5 low-index faces that aren't polar, each in its smallest cell, at chemical potentials midway between those of the film's equilibria with its two neighbouring solids.", "dft": "Plane-wave PAW DFT in our DFT code. Each adsorbed fragment and each step was calculated alone on a slab about 11 to 14 Å wide. Learned potentials proposed poses and paths, and rev-vdW-DF2 gave the structures and the adsorbates' harmonic vibrations. r²SCAN+rVV10, optB88-vdW and RPBE are single points on those. optB88-vdW is close kin to rev-vdW-DF2, so their agreement shows little. RPBE has no dispersion, and can leave a molecule unbound on those structures, which acts as a false barrier to its landing, so its kinetics means little for bulky precursors.", "network": "The steps were listed by rule: the loss of each ligand, the scissions of small fragments, chosen transfers of H and of ligands, and the ways to volatile products. A step outside that list may be faster. A metal complex or silane that any of our cycles doses is taken only in the pose in which it lands, even where a step makes it on the face. Some have a form that is lower by 0.2 to about 2 eV, so such a step can be far too slow.", "rates": "Harmonic transition-state theory, on the adsorbates' own modes less a saddle's lowest, with those under 50 cm⁻¹ raised to that, and ideal gases with their full entropy. There's no tunnelling, and equivalent paths count once. Diffusion and a molecule's landing in its adsorbed state are assumed to have no barrier. An atom joins or leaves a solid, with no barrier, as a bare adatom. On a flat face a lone one usually lies well above the solid, so the last ligand may leave more easily at a real step or island. A metal atom can also do so with one of the face's O, as at a kink, and in a further run with one halogen. Either can give etching, which may or may not be real. Where DFT's layers of a compound film's own elements, or of Al or Zn, gather into islands, atoms also pass straight between those and the solids, which can speed etching as well as growth, though a step's values are a lone adatom's. Other atoms first have to leave theirs.", "simulation": "Our own mean-field rate equations, with 15 sites a nm² and nothing fitted to measurements, ran from the clean face for up to 100 cycles. Residues can go on building up for thousands, so even a growth that isn't marked as still changing may later fall, or stop. By-products never return, one with a metal, Si or B but no C or H leaves no faster than its vapour pressure in that functional allows (where it isn't also a reactant, and the calculated solids and 100 Pa of O2 can make it up; RPBE's is often many powers of ten above the others', and can give false etching), and the face keeps its structure. In a cycle, residues stay on top and block the face, and a solid that their chemical potentials favour is only noted. The precursor was also run by itself, on the steps that all its cycles on this face share, and once more with its metal's carbides, nitrides, oxides and phosphides free to grow and one atomic layer of the film within reach. Any carbon of its own can also become graphite, with no barrier, in a third such run, and in no other. In those three its own O, and its N except on a nitride, are crowded as its other fragments are. No other solid has a surface of its own, so the model can miss the growth of an oxide that ends a real window. The cycles ended sooner only where they repeated exactly, or were very slow to integrate. Any others are marked as still changing if their deposit varied by over 5% plus 0.005 atoms a nm² in the last 30, unless they swing. A swing's mean can depend on the time steps. The metal and each calculated compound of the film's two elements can grow, with no barrier to nucleation or to mixing, though a bare metal atom reaches a compound only through its pure solid, and one atomic layer of the earlier film can react in each cycle, or in the whole of a reactant's run by itself. Many windows rest on that depth. Si or B that nothing takes up stays adsorbed, so its dose limits itself by assumption. Bare foreign adatoms that are under 1e-20 a site name no solid, unless the face also holds islands of them, or bare carbon chains. A gas whose solids weren't calculated is assumed to have another halide's vapour pressure: MoOI4 takes MoOBr4's. In rev-vdW-DF2 at 300 °C, 37 pairs of one metal's like chlorides, bromides and iodides, of which at least one was under 100 Pa, differed by a mean 0.8 powers of ten (6% of the free energy of vaporisation), and Mo's and Rh's fluorides by up to 4.", "crowding": "A fragment's binding weakens as in DFT's layers of it, or of one with the same two or more atoms other than H, and steeply beyond the densest, which a small cell can make too sharp for a large ligand. Any other, and NH3, is raised by the layer's spreading pressure times its van der Waals footprint, and if it's volatile by at most its binding. Any attraction in DFT's layers is left out, unless single atoms gather into islands. A gas with a calculated vapour pressure counts as volatile above 1e-4 Pa, a sharp switch that can itself start or stop the growth. Only this cycle's own layers lend their curves, so another cycle on this face may crowd the same fragment differently. A molecule that may lie on top of the layer takes almost no room, so one that evaporates slowly can pile up past a layer. A metal complex's saddle is raised as its reactants are, and any other by the mean of its two sides. There are no hydrogen bonds between unlike species, so NH3 and H2O are hindered too much. In 5678 of our rev-vdW-DF2 calculations of a fragment or a saddle in a layer of another, made after this rule was chosen, the mean rise was 0.52 eV, and 0.80 eV by this rule, whose mean error was 0.50 eV (77% of the rises' mean size). 40% of those layers were of O, CO, Cl or F, and 75% on pure metals. A full layer can jam, since a step's products need their whole size in it, which can give a false lack of growth. Growth can be very sensitive to those sizes: making one residue 7% smaller cut one cycle's a hundredfold, and giving fragments that differ only in H their own sizes, in place of one, moved some onsets by over 200 K, in several functionals alike. The model also assumes that H crowds only H, that bare metal atoms crowd only each other, that a co-reactant's own O, N, halogen, Si, B, Al or Zn species crowd only each other (but for O beside a halide or oxide precursor), and that all the rest crowd each other. In DFT's layers those groups do crowd each other. The assumption stands in for a real layer's defects and for reactions on top of it, so the groups' amounts can add up to more than a real face holds. One further run has a single group."}, "checks_against_measurements": ["This model missed our pass mark against published processes (70% of each outcome right, and temperatures within 50 K, better than guessing their median and 75% in order). So did an earlier version, whose cases guided its changes. It ran at its own doses, on flat faces, and is fitted to no case, but wasn't built blind to any. Growth counted, self-limited or not, at any temperature that the paper tried, unless one foreign solid stayed favoured. The figures are rev-vdW-DF2's. Its new cases are too few for a pass. Of 6 processes that grew the metal, it grew it in 3, but all of those are just old cases with one more dose. In 6 that grew an oxide or a nitride, it grew no metal, but nothing else either. For 7 precursors, its temperatures of decomposition were a mean 219 K from the published ones (42% of the absolute temperature; +162 K with its sign), or 120 K (23%; +40 K) if their carbon can become graphite, against 85 K for guessing their median. Many of the published ones are only upper bounds, and one is disputed. On the old cases, which are no test of the changes, it grew the metal in 19 of the 24 that did (RPBE in 4, and rev-vdW-DF2 in 2 if every adsorbate crowds every other), and wrongly in 3 of the 11 that didn't. It was off by 78 K (16%; +58 K) in 18 lowest reported temperatures of growth, against 47 K for guessing, and by 267 K (50%; +255 K) in 8 of decomposition, or 126 K (24%; +37 K) with graphite, against 86 K. Temperatures outside 50 to 650 °C count as those ends, and without graphite 9 of the 15 precursors didn't decompose below 650 °C. Most of the processes that grew the metal burn the ligands of Ru, Rh or Ir, and none confirms the model's growth from a chloride, or of a silicide or an aluminide.", "Against the tabulated enthalpies of 26 whole reactions of 12 precursors (halides, carbonyls and RuO₄), for each molecule of precursor, the mean absolute error was 1.57 eV (47% of the mean size) in rev-vdW-DF2, 1.59 (47%) in r²SCAN+rVV10, 1.94 (57%) in optB88-vdW and 1.76 (52%) in RPBE. Every one was too far uphill in every method, so the methods' spread doesn't show this error. VASP repeated three of them in all but RPBE, and was a further 0.05 to 0.36 eV uphill (2% to 13% of the error). In rev-vdW-DF2, 93 differences between them of over 0.3 eV (5.1 on average) were 15% off, and 95% had the right sign. So rev-vdW-DF2 missed our pass mark (0.5 eV and 15%). For 3 that burn two precursors' ligands, the mean absolute error was 5.53 eV (8.9% of the mean size) in rev-vdW-DF2, 4.46 (7.1%) in r²SCAN+rVV10, 5.67 (9.1%) in optB88-vdW and 4.88 (7.8%) in RPBE. So rev-vdW-DF2 missed our pass mark (the same).", "Against 15 barriers of small molecules on Ru, Rh, Ir and NiAl, derived from measurements (three are those of functionals that match molecular beams, one of them RPBE), the mean absolute error was 0.41 eV (46% of the mean size) in rev-vdW-DF2, 0.50 (55%) in r²SCAN+rVV10, 0.35 (39%) in optB88-vdW and 0.16 (18%) in RPBE. On average rev-vdW-DF2 put the 7 from the gas 0.56 eV (77%) too low, the 5 splittings on the surface 0.29 eV (31%) too low and the 3 recombinations 0.28 eV (22%) too high. In rev-vdW-DF2, 29 differences between them of over 0.2 eV (0.87 on average) were 58% off, and 86% had the right sign. So rev-vdW-DF2 missed our pass mark (0.2 eV and 25%, with differences under 50% off and 85% right in sign). RPBE met it. Trends between faces are barely tested. No measured case had a halogen, a precursor or a large ligand, or was on Mo or a silicide.", "Against 9 binding energies of H, O and small molecules on Ru, Rh and Ir, derived from measurements, the mean absolute error was 0.33 eV (29% of the mean size) in rev-vdW-DF2, 0.49 (43%) in r²SCAN+rVV10, 0.33 (29%) in optB88-vdW and 0.29 (25%) in RPBE. In rev-vdW-DF2, all of them were too strong. RPBE's error is mostly that of NH₃ and two alkanes, which it binds too weakly or not at all. In rev-vdW-DF2, 7 differences between them of over 0.2 eV (0.61 on average) were 25% off, and 100% had the right sign. So rev-vdW-DF2 missed our pass mark (0.2 eV and 25%, with differences under 50% off and 85% right in sign). Trends between faces are barely tested. No measured case had a halogen, a precursor or a large ligand, or was on Mo or a compound."], "this_network": {"fragments": 77, "steps": {"with a saddle": 112, "with no saddle on their lowest proposed path": 5, "with an estimated top": 6, "dropped, since a fragment of theirs falls apart by itself": 2}, "layers": 10}, "how_steps_are_given": "Each functional's list is the reaction energy and the barrier (electronic, in eV), and log10 of the rate constant per second at 200, 300 and 400 °C. All are for the bare face, and count from reactants that lie apart, so crowding changes them. A rate is the constant times each reactant's coverage, and a landing's is for one site at its dose's pressure. The bonds and the prefactor are rev-vdW-DF2's, and the prefactor goes with the electronic barrier at 300 °C. The lists of fastest steps rank only scissions, chosen transfers and desorption, and not additions or most other reverse steps, which may be faster.", "cycle": {"simulation": "rev-vdW-DF2's at 575 °C", "outcome": "self-limited growth, off the film's composition, with solid SiO2 favoured", "its last cycle's balance for each Mo atom, to two figures, without traces but with side reactions, which an endless supply of gas can make huge": "MoO2Cl2(g) + 13 SiH2I2(g) → MoSi2(s) + 0.088 SiI4(g) + SiCl2(g) + 8.3 SiI2(g) + 2 SiO(g) + 13 H2(g) + 2.6 I2(g) + 4.5 I(g)", "route": "One closed route along that cycle's net flows, for one unit of MoSi2. Others run beside it, so its net reaction needn't be the balance.", "net": {"reaction": "MoO2Cl2(g) + 5 SiH2I2(g) → MoSi2(s) + SiCl2(g) + 2 SiO(g) + 5 H2(g) + 5 I2(g)", "electronic energy, and free energy at 200, 300 and 400 °C with each gas at 1 bar, in eV": {"rev-vdW-DF2": [7.87, 3.73, 2.95, 2.16], "r²SCAN+rVV10": [9.57, 5.43, 4.65, 3.86], "optB88-vdW": [8.28, 4.14, 3.35, 2.56], "RPBE": [8.47, 4.33, 3.55, 2.76]}, "agreement": "The functionals agree on the sign at 300 °C, where they differ by up to 1.70 eV, or 47% of its mean size.", "by_other_methods": {"about": "Enthalpy at 298 K, partly from measurement. The gases and the solid's free atoms are in each method, in Gaussians, with rev-vdW-DF2's vibrations. The atoms condense by their elements' measured enthalpies of sublimation (CRC Handbook, 2000), and a compound forms from its elements in rev-vdW-DF2. It has no spin–orbit coupling, whose lowering of a heavy atom would put deposition further downhill. No rate or simulation uses it. Against the tabulated enthalpies of 12 reductions of gaseous halides and oxides by H₂, the mean absolute error was 0.46 eV (20% of the mean size) in ωB97M-V, 0.55 (23%) in ωB97M(2) and 0.35 (15%) in CCSD(T). So ωB97M-V missed our pass mark (0.5 eV and 15%). On the 26 reactions by which the slabs' methods were checked, the mean absolute error was 0.72 eV (21% of the mean size) in ωB97M-V, 0.85 (25%) in ωB97M(2) and 0.32 (9.4%) in CCSD(T). On the 3 that burn ligands, the mean absolute error was 1.68 eV (2.7% of the mean size) in ωB97M-V, 1.68 (2.7%) in ωB97M(2) and 0.32 (2.1%) in CCSD(T) (on the 1 that gave a value). No scored case had Rh or Ir.", "enthalpy_at_25_°C_eV": {"CCSD(T)": 7.28, "ωB97M-V": 6.8, "ωB97M(2)": 7.91}}}, "doses": [{"dose": "MoO2Cl2", "sum": "8/7 MoSi2(s) + MoO2Cl2(g) → 3/7 Mo5Si3(s) + SiCl2(g) + 2 O*", "steps": [{"step": "MoO2Cl2(g) → MoO2Cl2*", "rev-vdW-DF2": [-2.97, 0.0, 3.8, 3.7, 3.7], "r²SCAN+rVV10": [-3.19, 0.0, 3.8, 3.7, 3.7], "optB88-vdW": [-2.95, 0.0, 3.8, 3.7, 3.7], "RPBE": [-0.97, 0.0, 3.8, 3.7, 3.7]}, {"step": "MoO2Cl2* → MoO2Cl* + Cl*", "rev-vdW-DF2": [-0.13, 0.3, 9.6, 10.2, 10.6], "r²SCAN+rVV10": [-0.15, 0.3, 9.7, 10.2, 10.6], "optB88-vdW": [-0.12, 0.32, 9.4, 10.0, 10.5], "RPBE": [-0.59, 0.0, 12.9, 12.9, 12.9], "bonds_at_the_saddle": "Mo–Cl 3.25 Å", "log10_prefactor": 12.8}, {"step": "MoO2Cl* → MoO2* + Cl*", "rev-vdW-DF2": [-0.09, 0.36, 9.1, 9.8, 10.2], "r²SCAN+rVV10": [0.0, 0.44, 8.3, 9.1, 9.6], "optB88-vdW": [-0.08, 0.35, 9.2, 9.8, 10.3], "RPBE": [-0.13, 0.45, 8.1, 8.9, 9.5], "bonds_at_the_saddle": "Mo–Cl 3.69 Å", "log10_prefactor": 12.9}, {"step": "MoO2* → MoO* + O*", "rev-vdW-DF2": [0.81, 1.22, 0.1, 2.4, 3.9], "r²SCAN+rVV10": [0.9, 1.28, -0.5, 1.9, 3.5], "optB88-vdW": [0.82, 1.21, 0.2, 2.4, 4.0], "RPBE": [0.94, 1.32, -1.0, 1.4, 3.1], "bonds_at_the_saddle": "Mo–O 2.89 Å", "log10_prefactor": 13.1}, {"step": "MoO* → Mo(s) + O*, as at a kink, with no saddle by assumption", "reaction_energy_eV": {"rev-vdW-DF2": -0.57, "r²SCAN+rVV10": -0.6, "optB88-vdW": -0.57, "RPBE": -0.37}}, {"step": "SiCl2* → SiCl2(g)", "rev-vdW-DF2": [2.38, 2.38, -7.2, -3.0, -0.1], "r²SCAN+rVV10": [2.67, 2.67, -10.4, -5.6, -2.3], "optB88-vdW": [2.33, 2.33, -6.7, -2.6, 0.3], "RPBE": [1.65, 1.65, 0.5, 3.3, 5.3], "log10_prefactor": 17.9}, {"step": "SiCl* + Cl* → SiCl2*", "rev-vdW-DF2": [-0.01, 0.41, 8.0, 8.8, 9.3], "r²SCAN+rVV10": [0.02, 0.48, 7.3, 8.2, 8.8], "optB88-vdW": [-0.05, 0.39, 8.2, 9.0, 9.5], "RPBE": [0.03, 0.33, 8.8, 9.5, 9.9], "bonds_at_the_saddle": "Cl–Si 2.25 Å", "log10_prefactor": 12.4}, {"step": "5/7 MoSi2(s) → 1/7 Mo5Si3(s) + Si*", "times": "3", "reaction_energy_eV": {"rev-vdW-DF2": 0.2, "r²SCAN+rVV10": 0.25, "optB88-vdW": 0.17, "RPBE": 0.26}}, {"step": "1/2 Mo(s) + Si* → 1/2 MoSi2(s)", "times": "2", "reaction_energy_eV": {"rev-vdW-DF2": -0.33, "r²SCAN+rVV10": -0.4, "optB88-vdW": -0.3, "RPBE": -0.4}}, {"step": "Cl* + Si* → SiCl*", "rev-vdW-DF2": [0.14, 0.37, 8.5, 9.2, 9.6], "r²SCAN+rVV10": [0.07, 0.43, 7.8, 8.7, 9.2], "optB88-vdW": [0.07, 0.35, 8.7, 9.4, 9.8], "RPBE": [-0.12, 0.26, 9.6, 10.1, 10.5], "bonds_at_the_saddle": "Si–Cl 2.30 Å", "log10_prefactor": 12.5}]}, {"dose": "SiH2I2", "sum": "3/7 Mo5Si3(s) + 5 SiH2I2(g) + 2 O* → 15/7 MoSi2(s) + 2 SiO(g) + 5 H2(g) + 5 I2(g)", "steps": [{"step": "SiH2I2(g) → SiH2I2*", "times": "5", "rev-vdW-DF2": [-1.87, 0.0, 4.7, 4.6, 4.6], "r²SCAN+rVV10": [-1.96, 0.0, 4.7, 4.6, 4.6], "optB88-vdW": [-1.75, 0.0, 4.7, 4.6, 4.6], "RPBE": [-0.91, 0.0, 4.7, 4.6, 4.6]}, {"step": "SiH2I2* → SiHI2* + H*, with no saddle by assumption", "times": "5", "note": "Many starts of SiH2I2* fell apart as they relaxed on the learned potential PET-MAD, so the simulation lets it split and rejoin with no saddle, beside any path that has one. DFT didn't test that.", "reaction_energy_eV": {"rev-vdW-DF2": -0.21, "r²SCAN+rVV10": -0.08, "optB88-vdW": -0.24, "RPBE": 0.09}}, {"step": "SiHI2* → SiHI* + I*", "times": "5", "rev-vdW-DF2": [-0.04, 0.2, 10.7, 11.1, 11.3], "r²SCAN+rVV10": [-0.07, 0.22, 10.5, 10.9, 11.2], "optB88-vdW": [-0.02, 0.21, 10.6, 11.0, 11.3], "RPBE": [-0.07, 0.23, 10.4, 10.8, 11.1], "bonds_at_the_saddle": "Si–I 3.30 Å", "log10_prefactor": 12.8}, {"step": "SiHI* → SiI* + H*", "times": "5", "rev-vdW-DF2": [0.24, 0.24, 10.1, 10.6, 11.0], "r²SCAN+rVV10": [0.15, 0.15, 11.1, 11.5, 11.7], "optB88-vdW": [0.33, 0.33, 9.2, 9.9, 10.3], "RPBE": [0.08, 0.08, 11.8, 12.0, 12.2], "bonds_at_the_saddle": "Si–H 2.36 Å", "log10_prefactor": 12.8}, {"step": "SiI* → Si* + I*", "times": "5", "rev-vdW-DF2": [-0.41, 0.15, 10.8, 11.1, 11.3], "r²SCAN+rVV10": [-0.35, 0.16, 10.8, 11.1, 11.3], "optB88-vdW": [-0.34, 0.23, 10.0, 10.4, 10.7], "RPBE": [-0.11, 0.28, 9.4, 10.0, 10.3], "bonds_at_the_saddle": "Si–I 2.52 Å", "log10_prefactor": 12.5}, {"step": "1/7 Mo5Si3(s) + Si* → 5/7 MoSi2(s)", "times": "3", "reaction_energy_eV": {"rev-vdW-DF2": -0.2, "r²SCAN+rVV10": -0.25, "optB88-vdW": -0.17, "RPBE": -0.26}}, {"step": "Si* + O* → SiO*", "times": "2", "rev-vdW-DF2": [-0.15, 0.57, 6.6, 7.7, 8.4], "r²SCAN+rVV10": [-0.24, 0.6, 6.3, 7.4, 8.2], "optB88-vdW": [-0.15, 0.57, 6.5, 7.6, 8.4], "RPBE": [-0.25, 0.67, 5.5, 6.8, 7.6], "bonds_at_the_saddle": "O–Si 2.29 Å", "log10_prefactor": 12.7}, {"step": "SiO* → SiO(g)", "times": "2", "rev-vdW-DF2": [2.7, 2.7, -11.7, -6.8, -3.4], "r²SCAN+rVV10": [3.11, 3.11, -16.1, -10.5, -6.5], "optB88-vdW": [2.52, 2.52, -9.8, -5.3, -2.1], "RPBE": [2.16, 2.16, -6.0, -2.1, 0.6], "log10_prefactor": 16.9}, {"step": "2 H* → H2*", "times": "5", "rev-vdW-DF2": [-0.2, 0.04, 13.0, 13.1, 13.1], "r²SCAN+rVV10": [-0.16, 0.1, 13.0, 13.1, 13.1], "optB88-vdW": [-0.27, 0.0, 13.0, 13.1, 13.1], "RPBE": [-0.3, 0.0, 13.0, 13.1, 13.1], "bonds_at_the_saddle": "H–H 1.39 Å", "log10_prefactor": 13.4}, {"step": "H2* → H2(g)", "times": "5", "rev-vdW-DF2": [0.38, 0.38, 11.6, 12.2, 12.5], "r²SCAN+rVV10": [0.45, 0.45, 10.9, 11.5, 12.0], "optB88-vdW": [0.32, 0.32, 12.2, 12.6, 12.9], "RPBE": [0.16, 0.16, 13.0, 13.1, 13.1], "log10_prefactor": 15.5}, {"step": "2 I* → I2(g)", "times": "5", "note": "No minimum was found for I2*, whose pieces stand for it.", "rev-vdW-DF2": [2.89, 2.89, -14.8, -9.5, -5.9], "r²SCAN+rVV10": [3.02, 3.02, -16.2, -10.7, -6.9], "optB88-vdW": [2.9, 2.9, -14.9, -9.6, -6.0], "RPBE": [2.05, 2.05, -5.8, -2.2, 0.4], "log10_prefactor": 15.8}]}]}, "competing_reactions": {"fastest_steps_of_each_reactant_and_ligand": {"MoO2Cl2*": [{"step": "MoO2Cl2* → MoO2Cl* + Cl*", "values": "as above"}, {"step": "MoO2Cl2* → MoOCl2* + O*", "rev-vdW-DF2": [0.03, 0.72, 5.9, 7.2, 8.2], "r²SCAN+rVV10": [0.09, 0.72, 5.9, 7.3, 8.2], "optB88-vdW": [0.02, 0.7, 6.1, 7.4, 8.3], "RPBE": [-0.2, 0.55, 7.7, 8.7, 9.5], "bonds_at_the_saddle": "Mo–O 2.71 Å", "log10_prefactor": 13.6}, {"step": "MoO2Cl2* + SiI3* → MoO2Cl* + SiClI3*", "note": "In DFT further bonds parted beyond its top.", "rev-vdW-DF2": [0.1, 0.82, 4.3, 5.8, 6.9], "r²SCAN+rVV10": [0.05, 0.91, 3.4, 5.0, 6.2], "optB88-vdW": [0.11, 0.77, 4.8, 6.2, 7.2], "RPBE": [-0.26, 1.26, -0.4, 2.0, 3.6], "bonds_at_the_saddle": "Mo–Cl 3.54 Å, Cl–Si 3.33 Å", "log10_prefactor": 13.0}, {"step": "MoO2Cl2* → MoO2Cl2(g)", "rev-vdW-DF2": [2.97, 2.97, -12.4, -7.0, -3.3], "r²SCAN+rVV10": [3.19, 3.19, -14.7, -8.9, -4.9], "optB88-vdW": [2.95, 2.95, -12.2, -6.9, -3.2], "RPBE": [0.97, 0.97, 8.9, 10.6, 11.7], "log10_prefactor": 19.1}], "SiH2I2*": [{"step": "SiH2I2* → SiHI2* + H*, with no saddle by assumption", "values": "as above"}, {"step": "SiH2I2* → SiHI2* + H*", "rev-vdW-DF2": [-0.21, 0.1, 12.4, 12.6, 12.7], "r²SCAN+rVV10": [-0.08, 0.14, 12.0, 12.2, 12.4], "optB88-vdW": [-0.24, 0.1, 12.4, 12.6, 12.7], "RPBE": [0.09, 0.1, 12.1, 12.4, 12.6], "bonds_at_the_saddle": "Si–H 2.18 Å", "log10_prefactor": 13.5}, {"step": "SiH2I2* → SiH2I* + I*", "rev-vdW-DF2": [-0.24, 0.15, 11.1, 11.3, 11.5], "r²SCAN+rVV10": [-0.08, 0.14, 11.2, 11.4, 11.6], "optB88-vdW": [-0.37, 0.16, 10.9, 11.2, 11.4], "RPBE": [-0.06, 0.19, 10.6, 11.0, 11.2], "bonds_at_the_saddle": "Si–I 2.93 Å", "log10_prefactor": 12.6}, {"step": "SiH2I2* → SiH2I2(g)", "rev-vdW-DF2": [1.87, 1.87, -2.1, 1.3, 3.6], "r²SCAN+rVV10": [1.96, 1.96, -3.1, 0.4, 2.9], "optB88-vdW": [1.75, 1.75, -0.8, 2.4, 4.5], "RPBE": [0.91, 0.91, 8.2, 9.8, 10.8], "log10_prefactor": 17.7}]}, "the_precursor_alone": {"about": "One dose and purge of the precursor on the clean face at 400 °C, in rev-vdW-DF2's simulation.", "gases_given_off_less_taken_up_per_nm2": {"MoO2Cl2(g)": -10, "MoOCl3(g)": 5.8, "SiCl4(g)": 0.6, "MoCl4(g)": 0.014}, "left_on_each_nm2": {"O*": 14, "SiO*": 0.17}, "one_of_its_routes": "MoO2Cl2(g) → 1/3 Mo(s) + 2/3 MoOCl3(g) + 4/3 O*", "steps": [{"step": "MoO2Cl2(g) → MoO2Cl2*", "values": "as above"}, {"step": "MoO2Cl2* → MoO2Cl* + Cl*", "values": "as above"}, {"step": "MoO2Cl* → MoOCl* + O*", "rev-vdW-DF2": [0.12, 0.81, 4.6, 6.1, 7.1], "r²SCAN+rVV10": [0.15, 0.85, 4.2, 5.7, 6.8], "optB88-vdW": [0.12, 0.8, 4.7, 6.2, 7.2], "RPBE": [0.18, 0.99, 2.6, 4.4, 5.7], "bonds_at_the_saddle": "Mo–O 2.42 Å", "log10_prefactor": 13.2}, {"step": "MoOCl* → MoO* + Cl*", "times": "1/3", "rev-vdW-DF2": [0.6, 3.1, 4.7, 5.9], "r²SCAN+rVV10": [0.75, 0.97, 2.0, 3.8, 5.1], "optB88-vdW": [0.62, 0.89, 2.9, 4.6, 5.7], "RPBE": [0.63, 1.02, 1.5, 3.4, 4.7], "bonds_at_the_saddle": "Mo–Cl 3.73 Å", "log10_prefactor": 12.4}, {"step": "MoOCl* + Cl* → MoOCl2*", "times": "2/3", "rev-vdW-DF2": [0.03, 0.17, 10.4, 10.7, 10.9], "r²SCAN+rVV10": [0.09, 0.21, 9.9, 10.3, 10.6], "optB88-vdW": [0.02, 0.16, 10.5, 10.8, 11.0], "RPBE": [0.2, 0.41, 7.8, 8.5, 9.1], "bonds_at_the_saddle": "Mo–Cl 2.75 Å", "log10_prefactor": 12.2}, {"step": "MoOCl2* + Cl* → MoOCl3*", "times": "2/3", "rev-vdW-DF2": [0.19, 0.33, 8.8, 9.4, 9.9], "r²SCAN+rVV10": [0.18, 0.35, 8.6, 9.3, 9.7], "optB88-vdW": [0.19, 0.31, 9.0, 9.6, 10.0], "RPBE": [0.49, 0.49, 7.0, 8.0, 8.7], "bonds_at_the_saddle": "Mo–Cl 3.65 Å", "log10_prefactor": 12.4}, {"step": "MoOCl3* → MoOCl3(g)", "times": "2/3", "rev-vdW-DF2": [3.24, 3.24, -13.8, -8.0, -3.9], "r²SCAN+rVV10": [3.25, 3.25, -13.9, -8.0, -4.0], "optB88-vdW": [3.18, 3.18, -13.2, -7.4, -3.4], "RPBE": [1.2, 1.2, 8.0, 10.0, 11.4], "log10_prefactor": 20.5}, {"step": "MoO* → Mo(s) + O*, as at a kink, with no saddle by assumption", "times": "1/3", "values": "as above"}]}, "by_thermodynamics": {"about": "Each reactant's most favourable overall reaction by itself or with the film, whatever its rate, among the calculated solids and this network's gases, by rev-vdW-DF2's free energy at 300 °C.", "MoO2Cl2": {"reaction": "Mo3Si(s) + MoO2Cl2(g) → MoCl2(s) + SiO2(s) + 3 Mo(s)", "electronic energy, and free energy at 200, 300 and 400 °C with each gas at 1 bar, in eV": {"rev-vdW-DF2": [-3.62, -2.4, -2.17, -1.94], "r²SCAN+rVV10": [-4.18, -2.96, -2.73, -2.5], "optB88-vdW": [-4.03, -2.81, -2.58, -2.35], "RPBE": [-2.01, -0.79, -0.56, -0.33]}, "agreement": "The functionals agree on the sign at 300 °C, where they differ by up to 2.17 eV, or 108% of its mean size."}, "SiH2I2": {"reaction": "2 Mo3Si(s) + SiH2I2(g) → Mo5Si3(s) + MoI2(s) + H2(g)", "electronic energy, and free energy at 200, 300 and 400 °C with each gas at 1 bar, in eV": {"rev-vdW-DF2": [-1.28, -0.95, -0.88, -0.82], "r²SCAN+rVV10": [-1.36, -1.03, -0.96, -0.9], "optB88-vdW": [-1.31, -0.98, -0.91, -0.85], "RPBE": [-0.46, -0.13, -0.06, 0.0]}, "agreement": "The functionals agree on the sign at 300 °C, where they differ by up to 0.90 eV, or 128% of its mean size."}}, "decomposition_in_the_gas": {"method": "Single points in Gaussian bases in our DFT code, on PBE0-D3(BJ) structures, for the single steps that a search with the learned potential OrbMol-v2 found likeliest. Saddles have transition-state theory's rates, and bonds that break without one a ceiling, from rejoining at every collision. The rates are for 10 Pa of the vapour in 100 Pa of N2, and are forward ones alone, so less is lost where the products rejoin. Surfaces, chains and routes of several steps aren't counted, and can be far faster. Against 5 measured rates of silanes' and aluminium alkyls' eliminations at high pressure, the rates were off by a mean factor of 18.1 in ωB97M-V, 19.8 in PBE0-D3(BJ) and 86.0 in r²SCAN-D4. As free-energy barriers, in ωB97M-V, 8 differences between them of over 0.2 eV (0.68 on average) were 29% off, and 100% had the right sign. So ωB97M-V missed our pass mark (tenfold, with differences under 50% off and 85% right in sign). No transition metal's rate was checked, nor the slowing at low pressure. These rates aren't in the simulation.", "MoO2Cl2": {"fastest_at_400_°C": "MoO2Cl2 → MoO2Cl + Cl", "log10 of a ceiling on the calculated channels' forward rate per second at 200, 300 and 400 °C": {"ωB97M-V": [-27.8, -20.4, -15.4], "PBE0-D3(BJ)": [-28.8, -21.3, -16.1], "r²SCAN-D4": [-30.6, -22.7, -17.2], "ωB97M(2)": [-29.0, -21.4, -16.2], "CCSD(T)": [-27.8, -20.5, -15.4]}}, "SiH2I2": {"fastest_at_400_°C": "SiH2I2 → SiHI + HI", "log10 of the calculated channels' forward rate per second at 200, 300 and 400 °C": {"ωB97M-V": [-13.2, -8.7, -5.7], "PBE0-D3(BJ)": [-14.2, -9.5, -6.2], "r²SCAN-D4": [-14.1, -9.3, -6.1], "ωB97M(2)": [-13.8, -9.3, -6.1], "CCSD(T)": [-13.5, -9.0, -5.8]}}}}, "simulated_growth": {"about": "Simulated every 25 °C. Growth is the metal's atoms a nm² in the last cycle, and counts from 0.15. It's unlimited, as in chemical vapour deposition, if it's over 30 or if a dose of the precursor by itself still deposits over a quarter as much after 200 to 1,900 s of it, on the shared steps, which lack any traps or routes that this cycle's add. That deposit may then still be changing, by tenfold or more. What one reactant deposits otherwise is named at about that share, and etching is a net loss of the metal. Such rates assume an endless supply of gas. Self-limited growth needn't be saturated, since the cycle may clear the residues that stop a reactant by itself. A window is where growth is self-limited, the metal's share of the deposit is within 9 at.% of the film's, the precursor doesn't go on depositing with its residues, and no foreign solid is named. One is named only if it's favoured at the end of every dose (in unlimited growth, of the precursor's), among the elements and the incomplete set of compounds, nearly all binary, that were calculated. The face also has to hold over one atom a nm² of each of its foreign elements, even if only in whole ligands, so a solid may be favoured within a window too. Of several, the one that gains most for each of its atoms is named, though another may be more stable. All four functionals put every checked deposition from a halide, a carbonyl or RuO4 too far uphill, by about half of its enthalpy's mean size, so a lack of growth, or etching, may be false even where they agree.", "doubt": "MoO2I2 or SiO leaves as fast as its vapour pressure in the model allows at 550 to 650 °C in rev-vdW-DF2; 100 and 550 to 650 °C in optB88-vdW; 425 to 550 °C in RPBE. That rate is an upper bound, and the pressure can be several powers of ten off, so any etching, onset or end of growth there is unsure. Near or below the simulated amounts of O*, DFT's layers rebuild the face or react, so their saturation is unsure, and a real face may go on reacting.", "rev-vdW-DF2": {"outcomes": {"50 to 550 °C": "no growth of Mo3Si, with solid SiO2 favoured", "575 to 625 °C": "self-limited growth, off the film's composition, with solid SiO2 favoured", "650 °C": "self-limited growth, off the film's composition, with solid SiO2 favoured; a dose converts or removes nearly all of the main solid within reach, so the amounts may depend on that assumed depth"}, "°C": [100, 150, 200, 250, 300, 350, 400], "Mo in a cycle": [0.0099, 0, 0, 0, 0, 0, 0], "Si in a cycle": [0.02, 0, 0, 0, 0, 0, 0], "Mo from the precursor alone": [0.0071, 0, 0, 0, -0.01, 0, 0], "still_changing_in_the_last_cycle": "100 to 125 °C", "at_400_°C_where_the_cycles_give_no_growth": {"left_on_each_nm2": {"O*": 15, "SiO*": 5.9, "Si*": 0.24}, "most_limiting_step": "None was found within a few cycles, but making SiO* → SiO(g) ten times faster both ways helps later. Over the last 20 of 200 more cycles the mean growth is 1.9e-06 with that haste, and 1.1e-06 without. No other step was followed so long."}}, "r²SCAN+rVV10": {"outcomes": {"50 to 650 °C": "no growth of Mo3Si, with solid SiO2 favoured"}, "°C": [100, 150, 200, 250, 300, 350, 400], "Mo in a cycle": [0, 0, 0, 0, 0, 0, 0], "Si in a cycle": [0, 0, 0, 0, 0, 0, 0], "Mo from the precursor alone": [0, 0.028, 0, 0, 0, 0, 0], "still_changing_in_the_last_cycle": "125 °C", "at_400_°C_where_the_cycles_give_no_growth": {"left_on_each_nm2": {"O*": 15, "SiO*": 5.9, "Si*": 0.16}, "most_limiting_step": "The face is still slowly filling with O, of which the doses remove less than they bring."}}, "optB88-vdW": {"outcomes": {"50 to 550 °C": "no growth of Mo3Si, with solid SiO2 favoured", "575 to 625 °C": "self-limited growth, off the film's composition, with solid SiO2 favoured", "650 °C": "self-limited growth, off the film's composition, with solid SiO2 favoured; a dose converts or removes nearly all of the main solid within reach, so the amounts may depend on that assumed depth"}, "°C": [100, 150, 200, 250, 300, 350, 400], "Mo in a cycle": [0.0077, 0, 0, 0, 0, 0, 0], "Si in a cycle": [0.015, 0, 0, 0, 0, 0, 0], "Mo from the precursor alone": [0.008, 0, 0, 0, 0, 0, 0], "still_changing_in_the_last_cycle": "100 to 125 °C", "at_400_°C_where_the_cycles_give_no_growth": {"left_on_each_nm2": {"O*": 15, "SiO*": 5.9, "Si*": 0.18}, "most_limiting_step": "The face is still slowly filling with O, of which the doses remove less than they bring."}}, "RPBE": {"outcomes": {"50 to 425 °C": "no growth of Mo3Si, with solid SiO2 favoured", "450 °C": "self-limited growth, off the film's composition, with solid SiO2 favoured", "475 °C": "self-limited growth, off the film's composition, with solid SiO2 favoured; a dose converts or removes nearly all of the main solid within reach, so the amounts may depend on that assumed depth", "500 to 575 °C": "self-limited growth, off the film's composition; a dose converts or removes nearly all of the main solid within reach, so the amounts may depend on that assumed depth", "600 to 650 °C": "etching; a dose converts or removes nearly all of the main solid within reach, so the amounts may depend on that assumed depth"}, "°C": [100, 150, 200, 250, 300, 350, 400], "Mo in a cycle": [0, 0, 0, 0, 0, 0, 0.022], "Si in a cycle": [0, 0, 0, 0, 0, 0, 0.044], "Mo from the precursor alone": [0, 0, 0, 0, 0, 0, -0.032], "at_400_°C_where_the_cycles_give_no_growth": {"left_on_each_nm2": {"O*": 12, "SiO*": 5.9}, "most_limiting_step": "SiO* → SiO(g), in the dose and purge of SiH2I2. Its barrier on the bare face is 2.16 eV. Made ten times faster both ways, it raises the growth a few cycles later from 0.022 to 0.24, the most of 25 tried that pile up no residue. Over the last 20 of 200 more cycles the mean growth is 0.24 with that haste, and 0.022 without. The gas's vapour pressure may be what limits it."}}, "rev-vdW-DF2, if every adsorbate crowds every other": {"50 to 525 °C": "no growth of Mo3Si, with solid SiO2 favoured", "550 to 575 °C": "self-limited growth, off the film's composition, with solid SiO2 favoured; a dose converts or removes nearly all of the main solid within reach, so the amounts may depend on that assumed depth", "600 to 625 °C": "self-limited growth, off the film's composition, with solid SiO2 favoured", "650 °C": "self-limited growth, off the film's composition"}, "rev-vdW-DF2, if a metal atom can join or leave the film with one halogen, as at a kink": {"50 to 550 °C": "no growth of Mo3Si, with solid SiO2 favoured", "575 to 625 °C": "self-limited growth, off the film's composition, with solid SiO2 favoured", "650 °C": "self-limited growth, off the film's composition, with solid SiO2 favoured; a dose converts or removes nearly all of the main solid within reach, so the amounts may depend on that assumed depth"}}, "one_simulated_cycle": {"about": "Cycle 8 of rev-vdW-DF2's simulation at 575 °C, on each nm². Only the largest amounts are given.", "doses": [{"dose": "MoO2Cl2", "gases_given_off_less_taken_up": {"MoO2Cl2(g)": -0.25, "SiCl2(g)": 0.24, "SiO(g)": 0.15}, "left_after_its_purge": {"O*": 15, "SiO*": 5.9}, "change_in_solids": {"MoSi2(s)": -0.14, "Mo5Si3(s)": 0.075}}, {"dose": "SiH2I2", "gases_given_off_less_taken_up": {"SiH2I2(g)": -3.2, "H2(g)": 3.2, "SiI2(g)": 2.0, "I(g)": 1.1, "I2(g)": 0.63, "SiO(g)": 0.32, "SiI4(g)": 0.021}, "left_after_its_purge": {"O*": 14, "SiO*": 5.8, "Si*": 0.49}, "change_in_solids": {"MoSi2(s)": 0.38, "Mo5Si3(s)": -0.075}}]}, "simulated_window_up_to_400_°C": {"rev-vdW-DF2": "none", "r²SCAN+rVV10": "none", "optB88-vdW": "none", "RPBE": "none", "agreement": "No functional has one.", "rev-vdW-DF2, if every adsorbate crowds every other": "none", "rev-vdW-DF2, if a metal atom can join or leave the film with one halogen, as at a kink": "none"}}